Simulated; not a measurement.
{"formula": "Ti5FeNi4", "space_group": "P4/mmm", "property": "magnetocrystalline anisotropy and orbital moments", "method": {"name": "r²SCAN with spin–orbit coupling, in the projected form, by second variation, summed by tetrahedra", "program": "dft", "known_error": "On 20 ferromagnetic metals in our tests, given their measured structures and orders, it had the measured easy direction for 16 and the anisotropy constant within a factor of two for 10, but another order can reverse its sign. r²SCAN has no unique form for spins that can tilt. On 60 random magnets with small cells, in the DFT code but with smearing, older PAW data and coarser k-meshes, the spin–orbit part in its multicollinear form, which we trust less, differed from the projected form's by a median of 21%, and had the other sign for 6. In the projected form, second variation came within 10% of self-consistent runs for 56 of the 58 of those that had both."}, "notes": ["The anisotropy is for 0 K, and includes the dipolar energy. We haven't tested the orbital moments against measurements.", "The remaining notes are on the crystal's structure and ground state.", "r²SCAN puts the magnetic metals Cr, Fe and Co too low in energy beside many of their compounds, so one that has been made can seem unstable, most of all where that element is among its competing phases.", "r²SCAN can give a metal moments that are too large, or that the real one lacks, and can choose the wrong order."], "caution": "The crystal's structure or ground state is in some doubt; see the notes after the results.", "structure": {"cell": {"a": 2.926, "c": 15.609}, "sites": [["Ti", "1a", 0, 0, 0], ["Ti", "2g", 0, 0, 0.2023], ["Ti", "2g", 0, 0, 0.4048], ["Fe", "1d", 0.5, 0.5, 0.5], ["Ni", "2h", 0.5, 0.5, 0.0904], ["Ni", "2h", 0.5, 0.5, 0.3123]], "relaxed_in": "r²SCAN", "starting_structure": "a calculated one from the Alexandria database"}, "values": {"anisotropy_constant_MJ_per_m3": -0.052, "anisotropy_energy_meV_per_magnetic_atom": -0.014, "easy_plane_at_right_angles_to": "c", "direction_is_clear_of_the_k_point_error": true, "orbital_moments_μB": {"spins along c": {"Ti2": -0.009, "Ti3": -0.007, "Fe": 0.017, "Ni1": 0.006, "Ni2": 0.006}, "spins along a": {"Ti2": -0.005, "Ti3": -0.006, "Fe": 0.018, "Ni1": 0.001, "Ni2": 0.0}}}, "ground_state": {"method": "r²SCAN", "program": "dft", "energy_above_hull_meV_per_atom": 49, "magnetic_order": "antiferromagnetic", "kind_of_order_is_decided_in_this_method": false}, "notes_on_the_results": {"notes": ["In the calculated order, spins are parallel out to 4.14 Å, and opposed in all of the Fe–Ti2 pairs at 5.09 Å and in none of the Fe–Fe pairs at 5.85 Å. That leaves out the Ti atoms with smaller moments. An element's sites are numbered as they come in the structure. The real crystal's pattern can be another.", "Spin–orbit coupling is added to the collinear state by second variation. In r²SCAN the spin moments within atomic spheres are Ti2 ±0.59, Ti3 ±0.33, Fe ±1.21, Ni1 ±0.07, Ni2 ±0.09 μB. The magnetic atoms are taken to be those of Ti2 and Fe.", "The spins lie in the plane at right angles to c. Along c they cost 0.0143 meV per magnetic atom more, so K = −0.052 MJ/m³, to within about 0.001 from the k-points and how they are summed.", "In meV per magnetic atom, the energy along a less that along c is made of −0.0042 from spin–orbit coupling in second variation with smearing, −0.0002 from removing the smearing and −0.0099 from the dipolar fields between the atoms (without a sample's shape). Half the change in each element's spin–orbit energy is Ti +0.0063, Fe −0.0096, Ni −0.0008. That splits what two elements cause together equally between them, and would add up to the first part if second order were exact.", "Orbital moments are means over a site's atoms, projected on orthogonalised (Löwdin) atomic orbitals, in second variation, and positive where parallel to the atom's spin.", "The dipolar part is summed over the spin density of the run without spin–orbit coupling. It leaves out each atom's field on itself, taking an atom to be all the points that lie nearest to it. With touching spheres as the atoms, it would be −0.0101 meV per magnetic atom, in place of −0.0099.", "In its projected form, r²SCAN sees the spin density only along the direction that is being tested, so a tilt of the spins away from that direction has no exchange field.", "The finest k-mesh has 1,296 points. The directions' energies are summed on it by tetrahedra, which have no smearing but converge more slowly with the k-mesh. The density, the spin and orbital moments and the elements' shares have a Gaussian smearing of 0.1 eV. The PAW data and the cutoff, of 561 eV, are the defaults of the DFT code.", "The remaining notes are on the crystal's structure and ground state.", "The magnetic order is undecided, since the lowest states are too close to rank with confidence."]}, "run_times": {"this_property": ["r²SCAN single point (20 atoms, 162 k-points, spin-polarised): 60 s on 8 vCPUs (Intel Xeon).", "NumPy and SciPy, dipolar sum over the spin density: 10 s on 8 vCPUs (Intel Xeon).", "r²SCAN single point with force-theorem magnetic anisotropy, continued from the converged state, 2 runs (20 atoms, 162 k-points, spin-polarised): 2.4 min and 6.5 min (1,296-point k-mesh for the non-self-consistent bands) on 8 vCPUs (Intel Xeon).", "Together these used 80 vCPU-minutes."]}}